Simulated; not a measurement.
{"formula": "La8RhPt2", "space_group": "C2/m", "property": "plasma frequency and Fermi velocity", "method": {"name": "r²SCAN", "program": "The DFT code and BoltzTraP2 26.3.1", "known_error": "In our tests on 28 metals, its plasma frequencies missed the measured ones by 13% in the median and were mostly too high, most of all in the magnets Fe and FeSn, at 1.7 and 2.6 times the measured."}, "notes": ["BoltzTraP2 interpolated the bands from 3597 irreducible k-points. The sums over the Fermi surface are at 300 K, without spin–orbit coupling. The plasma frequency is Drude's, unscreened. All electrons are taken to have one mean free path λ, which isn't calculated. Correlations that make electrons heavier are left out.", "These are the figures of the magnetic order that is given, and can change much with that order."], "caution": "The crystal's structure or ground state is in some doubt; see the notes after the results.", "structure": {"cell": {"a": 19.239, "b": 4.034, "c": 9.284, "beta": 93.92}, "sites": [["La", "4i", 0.095, 0, 0.5326], ["La", "4i", 0.1546, 0, 0.9737], ["La", "4i", 0.275, 0, 0.666], ["La", "4i", 0.4933, 0, 0.7915], ["Rh", "2a", 0, 0, 0], ["Pt", "4i", 0.3349, 0, 0.263]], "relaxed_in": "r²SCAN", "starting_structure": "a calculated one from the Alexandria database"}, "values": {"plasma_frequency_eV": 2.12, "rms_fermi_velocity_1e5_m_per_s": 2.48, "resistivity_times_mean_free_path_1e-16_ohm_m2": 29.1, "lowest_plasma_frequency_eV": 2.01, "highest_plasma_frequency_eV": 2.27, "resistivity_times_mean_free_path_along_best_axis_1e-16_ohm_m2": 25.6, "resistivity_times_mean_free_path_along_worst_axis_1e-16_ohm_m2": 31.6, "spin_polarisation_of_current_percent": 12}, "ground_state": {"method": "r²SCAN", "program": "dft", "energy_above_hull_meV_per_atom": 42, "magnetic_order": "ferromagnetic", "kind_of_order_is_decided_in_this_method": false}, "notes_on_the_results": {"notes": ["The plasma frequency is 2.27 eV along b, 2.07 at 9° from a and 2.01 at 9° from the normal to the ab plane, with a root mean square of 2.12.", "The resistivity times λ is 25.6 × 10⁻¹⁶ Ω m² along b, 30.8 at 12° from a and 31.6 at 12° from the normal to the ab plane, with a harmonic mean of 29.1.", "The mean plasma frequency is 1.58 eV for the majority spin and 1.41 eV for the minority spin, which add in squares. In these sums the two spins have 0.49 and 0.42 states per eV and atom, with root-mean-square velocities of 2.53 and 2.42 × 10⁵ m/s. With one relaxation time, the current's spin polarisation is 12%, in favour of the majority spin.", "The remaining notes are on the crystal's structure and ground state.", "The magnetic order is undecided, since the lowest states are too close to rank with confidence. DFT often gives a metal weak moments that the real one lacks, so this one's may not be real."]}, "run_times": {"this_property": ["r²SCAN single point with band energies, 16 runs (11 atoms, 240 k-points, spin-polarised): from 85 s (bands at 69 k-points) to 2.5 min (bands at 600 k-points) on 16 vCPUs (AMD EPYC), summing to 32 min.", "BoltzTraP2, band interpolation and Boltzmann transport, 4 runs (11 atoms): from 4 s (17 bands, 69 irreducible k-points) to 10 s (17 bands, 1,278 irreducible k-points) on 4 vCPUs (AMD EPYC), summing to 25 s.", "BoltzTraP2, band interpolation and Boltzmann transport (11 atoms, 18 bands, 3,597 irreducible k-points): 37 s on 32 vCPUs (AMD EPYC).", "Together these used 8.8 vCPU-hours."]}}